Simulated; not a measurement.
{"formula": "C12H12CdI2N2", "space_group": "C2/c", "property": "effective masses", "method": {"name": "r²SCAN+rVV10 without spin–orbit coupling or phonons, as the bare bands' conductivity masses, averaged over each edge's carriers at 300 K", "program": "The DFT code and BoltzTraP2 26.3.1"}, "notes": ["A carrier's mass is the harmonic mean over directions.", "The distance to the next band is the least at one k-point, among the states within 0.1 eV of the edge.", "Spin–orbit coupling on its heavy atoms can change the masses markedly.", "Values are capped at 50 mₑ. A heavier mass is only rough, and the interpolation's noise can make it far too light.", "Coordinates of k are in the reciprocal axes of the conventional cell.", "The remaining notes are on the crystal's structure and ground state.", "The gap in r²SCAN+rVV10 is typically 20 to 30% too narrow, by our tests.", "With spin–orbit coupling a gap in r²SCAN+rVV10 is usually too narrow, so it needn't be nearer the real one than the gap without."], "caution": "Some of these results are doubtful; see the notes after them.", "values": {"electron_mass_mₑ": 6.1, "electron_masses_by_direction_mₑ": {"along c": 2.1, "along b": "over 50", "normal to the bc plane": "over 50"}, "electron_density_of_states_mass_mₑ": 6.4, "effective_density_of_conduction_states_at_300_K_per_cm3": 4.1e+20, "conduction_bottom_at": "zone-boundary point k = (1, 0, 0)", "distance_to_the_next_conduction_band_eV": 0.3, "hole_mass_mₑ": 8.4, "hole_masses_by_direction_mₑ": {"at 2° from c": 4.1, "along b": 10, "at 2° from the normal to the bc plane": "over 50"}, "hole_density_of_states_mass_mₑ": 11, "effective_density_of_valence_states_at_300_K_per_cm3": 9.5e+20, "valence_top_at": "near k = (0.08, 0.42, −0.23)", "distance_to_the_next_valence_band_eV": 0.0}, "structure": {"cell": {"a": 18.161, "b": 10.051, "c": 7.791, "beta": 99.37}, "sites": [["N", "8f", 0.0624, 0.2339, 0.3724], ["H", "8f", 0.0446, 0.0986, 0.8456], ["H", "8f", 0.1431, 0.3389, 0.5318], ["H", "8f", 0.1561, 0.0866, 0.0674], ["H", "8f", 0.2183, 0.1149, 0.8298], ["H", "8f", 0.2264, 0.4265, 0.3271], ["H", "8f", 0.2511, 0.2423, 0.7069], ["Cd", "4e", 0, 0.4242, 0.25], ["C", "8f", 0.0338, 0.1154, 0.3172], ["C", "8f", 0.0672, 0.002, 0.8869], ["C", "8f", 0.1234, 0.2397, 0.4929], ["C", "8f", 0.1305, 0.0048, 0.5123], ["C", "8f", 0.161, 0.1279, 0.5675], ["C", "8f", 0.2297, 0.1407, 0.7004], ["I", "8f", 0.0973, 0.3875, 0.9529]], "relaxed_in": "r²SCAN+rVV10", "starting_structure": "a measured one from the Crystallography Open Database"}, "ground_state": {"method": "r²SCAN+rVV10", "program": "dft", "energy_above_hull_meV_per_atom": 145, "magnetic_order": "none"}, "notes_on_the_results": {"notes": ["Electrons, whose edge lies at the zone-boundary point k = (1, 0, 0): 2.10 mₑ along c, 76 along b and 140 normal to the bc plane, with a harmonic mean of 6.05. Their density-of-states mass, with all bands and valleys, is 6.44 mₑ. At the edge's own wavevector, the next band lies 0.48 eV higher. Among the states within 0.1 eV of the edge, that vertical distance falls to about 0.30 eV.", "Holes, whose edge lies at a point near k = (0.08, 0.42, −0.23): 4.12 mₑ at 2° from c, 10.1 along b and 66 at 2° from the normal to the bc plane, with a harmonic mean of 8.40. Their density-of-states mass, with all bands and valleys, is 11.3 mₑ. At the edge's own wavevector, the next band lies 0.07 eV lower. Among the states within 0.1 eV of the edge, that vertical distance falls to zero."], "on_the_method": {"known_error": "We have no test on bands as narrow as its electrons' and holes', whose masses depend strongly on the functional, and whose real carriers often hop as small polarons."}}, "run_times": {"this_property": ["r²SCAN+rVV10 single point with band energies, 7 runs (58 atoms, 18 k-points): from 10 s (bands at 5 k-points) to 2.0 min (bands at 320 k-points) on 16 vCPUs (AMD EPYC), summing to 6.4 min.", "BoltzTraP2, band interpolation and Boltzmann transport (58 atoms, 9 bands, 452 irreducible k-points): 17 s on 4 vCPUs (AMD EPYC).", "Together these used 1.7 vCPU-hours."]}}